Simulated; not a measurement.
{"formula": "LiTl(IO3)4", "space_group": "P-1", "property": "one free layer's structure and bands, and the energy to peel it off the crystal", "method": {"name": "r²SCAN+rVV10, with HSE06 for the gap that is marked so", "program": "dft", "known_error": "In our tests its exfoliation energies lay within the wide scatter of measurements for three crystals and 35% under the one measurement for a fourth, the gaps of 11 monolayers were on average a fifth narrower than tunnelling spectra give on a substrate (which itself narrows them), and the ionisation energies of three dichalcogenides were within 0.15 eV of the usual values on a substrate, so that with the narrow gaps their affinities came out 0.4 to 0.6 eV too large, while wide-gap BN's ionisation energy was 1.5 eV too small. Those tests were all without HSE06."}, "notes": ["Here k is in the reciprocal vectors of the layer's cell.", "The layer's other figures leave out spin–orbit coupling.", "The shortest contact between the crystal's layers is I–O.", "The layer was relaxed with about 14 Å of vacuum between its images, keeping its symmetry, and wasn't tested for distortions or unstable vibrations. Its cell is converged to about 0.3% by its stress, with any steps made between relaxations in fixed cells.", "The space group and the ground state are the bulk crystal's, as are the sizes of the errors in the later notes, though their warnings about the method hold for the layer too.", "The remaining notes are on the crystal's structure and ground state.", "The gap in r²SCAN+rVV10 is typically 20 to 30% too narrow, by our tests."], "caution": "Some of these results are doubtful; see the notes after them.", "structure": {"free_layer": {"layer_group_in_its_standard_setting": "p-1", "cell": {"a": 4.811, "b": 6.514, "gamma": 90.13}, "columns": ["element", "x", "y", "height_Å"], "atoms": [["Li", 0.0, 0.0, 0.0], ["Tl", 0.0, 0.5, 0.0], ["I", 0.9653, 0.7694, -2.954], ["I", 0.4872, 0.2524, -2.295], ["I", 0.5128, 0.7476, 2.295], ["I", 0.0348, 0.2306, 2.954], ["O", 0.7826, 0.5441, -3.504], ["O", 0.7351, 0.9716, -3.494], ["O", 0.2984, 0.4825, -1.683], ["O", 0.2559, 0.0584, -1.665], ["O", 0.8575, 0.7676, -1.171], ["O", 0.7412, 0.2428, -0.954], ["O", 0.2587, 0.7572, 0.954], ["O", 0.1425, 0.2324, 1.171], ["O", 0.7441, 0.9416, 1.665], ["O", 0.7016, 0.5175, 1.683], ["O", 0.2649, 0.0284, 3.494], ["O", 0.2174, 0.456, 3.504]], "relaxed_in": "r²SCAN+rVV10"}, "bulk_crystal": {"cell": {"a": 4.83, "b": 6.564, "c": 8.619, "alpha": 85.42, "beta": 89.44, "gamma": 89.74}, "sites": [["Li", "1a", 0, 0, 0], ["Tl", "1c", 0, 0.5, 0], ["I", "2i", 0.0127, 0.8033, 0.6565], ["I", "2i", 0.4915, 0.7229, 0.2663], ["O", "2i", 0.1453, 0.7765, 0.8596], ["O", "2i", 0.2142, 0.0332, 0.6001], ["O", "2i", 0.2392, 0.6209, 0.5734], ["O", "2i", 0.2613, 0.2563, 0.8959], ["O", "2i", 0.2706, 0.9299, 0.1954], ["O", "2i", 0.2873, 0.5087, 0.2]], "relaxed_in": "r²SCAN+rVV10", "starting_structure": "a guess, made by putting other elements into another crystal's structure, and relaxing or resizing it with learned potentials"}}, "values": {"exfoliation_energy_meV_per_Å2": 36.8, "exfoliation_energy_meV_per_atom": 65, "exfoliation_energy_without_relaxing_the_layer_meV_per_Å2": 44.5, "layer_band_gap_eV": 2.96, "layer_gap_is_direct": null, "layer_least_direct_gap_eV": 3.04, "layer_least_direct_gap_at": "k = (0.5, −0.5)", "layer_band_gap_hse06_eV": 3.87, "layer_band_gap_with_spin_orbit_eV": 2.95, "layer_ionisation_energy_eV": 7.24, "layer_electron_affinity_eV": 4.28, "layer_magnetic_order": "none", "layer_thickness_between_outermost_nuclei_Å": 7.01, "layer_strain_when_freed_percent": {"least": -0.8, "greatest": -0.3}, "layer_spacing_in_the_crystal_Å": 8.59, "shortest_contact_between_layers_Å": 2.63}, "ground_state": {"method": "r²SCAN+rVV10", "program": "dft", "energy_above_hull_meV_per_atom": 0, "magnetic_order": "none"}, "notes_on_the_results": {"notes": ["The layer's gap comes out indirect, with its valence top at a point near k = (0.4, 0.21) and its conduction bottom at k = (0.5, −0.5), but by under 0.1 eV, too little for the method to settle.", "In HSE06, by the DFT code, at the same positions and without spin–orbit coupling, the layer's gap is 3.87 eV, indirect by 0.11 eV. The crystal's gap in HSE06 is 3.72 eV.", "In the DFT code's r²SCAN+rVV10, the layer's gap is 2.95 eV with spin–orbit coupling and 2.96 eV without."]}, "run_times": {"this_property": ["r²SCAN+rVV10 single point, 10 runs (18 atoms): from 6 s (80 k-points) to 17 s (20 k-points, cell with vacuum) on 16 vCPUs, summing to 1.9 min.", "r²SCAN+rVV10 single point (18 atoms, 12 k-points, cell with vacuum): 38 s on 4 vCPUs (Intel Xeon).", "r²SCAN+rVV10 relaxation in a fixed cell, 5 runs (18 atoms, 20 k-points, cell with vacuum): from 12 s to 22 s (both of those: 5 steps) on 16 vCPUs (Intel Xeon), summing to 78 s.", "r²SCAN+rVV10 single point with band energies, 4 runs (18 atoms, cell with vacuum): from 13 s (18 k-points, bands at 29 k-points) to 37 s (20 k-points, bands at 29 k-points) on 16 vCPUs (Intel Xeon), summing to 1.8 min.", "HSE06 single point with band energies (18 atoms, 18 k-points, bands at 4 k-points, cell with vacuum): 32 s on 32 vCPUs (Intel Xeon).", "HSE06 single point with band energies (18 atoms, 36 k-points, bands at 2 k-points): 52 s on 16 vCPUs (Intel Xeon).", "r²SCAN+rVV10+SOC single point with band energies (18 atoms, 12 k-points, bands at 15 k-points, cell with vacuum): 45 s on 16 vCPUs (Intel Xeon).", "Together these used 2.1 vCPU-hours."]}}